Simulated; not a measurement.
{"step": "CH2NH2* → CH2NH* + H*", "face": "tetragonal WSi₂(112)", "about": "Part of a network of reactions for the thermal atomic layer deposition of WSi2 on itself. The slab was cut from the crystal at rev-vdW-DF2's lattice (a = 3.226, c = 7.858 Å), and is 8.4 Å thick, with its lowest 57% of atoms held and Si outermost. In rev-vdW-DF2 it had the lowest surface energy of 19 endings of 9 low-index faces that aren't polar, each in its smallest cell, at chemical potentials midway between those of the film's equilibria with its two neighbouring solids. In rev-vdW-DF2's tests of this slab with Cl, CO and an adatom, a finer k-mesh than the energies' moved an energy of adsorption by up to 0.005 eV (0.3%), a wider cell (where the site was the same) by 0.04 eV (2.4%), and more held layers by 0.09 eV (5.5%), where the percentages are of those energies' mean size. Its outer atoms shift off their symmetric places, in patterns that lie within 0.02 eV a cell of one another. The film is taken to be this form of the crystal, though it may grow in another, or be amorphous.", "method": "Plane-wave PAW DFT in our DFT code. rev-vdW-DF2 made the structures and vibrations, from starts that learned potentials proposed, and r²SCAN+rVV10, optB88-vdW and RPBE are single points on those structures. optB88-vdW is close kin to rev-vdW-DF2, so their agreement shows little, and RPBE has no dispersion, so it binds large fragments too weakly. A star marks what is adsorbed. Each fragment is alone in its cell on a clean face, where a film that grows is crowded and rough. Energies are electronic, with no zero-point energy unless they say so. The slab is W24Si60, with its lowest 48 atoms held, in a cell of 1.24 nm² by 25 Å, with a dipole correction. Its k-mesh is 2×2 shifted for structures and 3×3 for energies, which are extrapolated from a Gaussian smearing of 0.2 eV. Each energy had a search for lower electronic states. rev-vdW-DF2's also tested for a magnet, and the other methods have spin only where it found one. Wavenumbers are with the slab held still, so by the reduced mass the stretch of a bond to one of its atoms is too low, by up to about half where that atom is much the lighter. Reactants and products are each at their lowest found, and apart, from runs that aren't among those timed here. Atoms count as bonded within 1.22 times the sum of their covalent radii plus 0.1 Å, and hollows of different stacking aren't told apart.", "search": "The learned potential PET-MAD began 18 scans and 40 guesses with the bonds half made, and refined the lowest, which it also tried at 24 other places. Another learned potential climbed from 32 copies of the lowest tops. DFT tried 4 of the lowest paths, and a lower one may exist. Moves between sites and conformers are taken to be faster than the step. One calculator jumped between all these structures, which is the likely cause of any warning on its trajectory's energy.", "known_errors": ["Against 15 barriers of small molecules on Ru, Rh, Ir and NiAl, derived from measurements (three are those of functionals that match molecular beams, one of them RPBE), the mean absolute error was 0.41 eV (46% of the mean size) in rev-vdW-DF2, 0.50 (55%) in r²SCAN+rVV10, 0.35 (39%) in optB88-vdW and 0.16 (18%) in RPBE. On average rev-vdW-DF2 put the 7 from the gas 0.56 eV (77%) too low, the 5 splittings on the surface 0.29 eV (31%) too low and the 3 recombinations 0.28 eV (22%) too high. In rev-vdW-DF2, 29 differences between them of over 0.2 eV (0.87 on average) were 58% off, and 86% had the right sign. So rev-vdW-DF2 missed our pass mark (0.2 eV and 25%, with differences under 50% off and 85% right in sign). RPBE met it. Trends between faces are barely tested. No measured case had a halogen, a precursor or a large ligand, or was on Mo or a silicide.", "A random 162 steps were searched again on PET-MAD alone, about three times as hard and from another seed. In rev-vdW-DF2 its top was over 0.1 eV lower (about 14% of a typical barrier) in 24, and that much higher in 11. Only 10 of the lower ones were converged saddles that lead to the products, and those were at most 0.5 eV lower.", "As a test of the program alone, VASP made r²SCAN+rVV10 single points on the same structures for 1099 steps of smaller fragments without spin. Its barriers differed from our DFT code's by a mean 0.004 eV (0.6% of their mean size), and by at most 0.03."], "outcome": "The top is a saddle that was converged on DFT's forces, with a negative curvature along its mode. DFT relaxations from its two sides gave the structures before and after it. Those could stop at 0.05 eV/Å, so either may be a shelf and no true minimum.", "top_above_the_reactants_eV": {"rev-vdW-DF2": 1.03, "r²SCAN+rVV10": 1.09, "optB88-vdW": 1.03, "RPBE": 1.11, "range": "0.08 eV, 8% of their mean size (0.06 eV without RPBE)"}, "reaction_energy_eV": {"rev-vdW-DF2": -0.3, "r²SCAN+rVV10": -0.4, "optB88-vdW": -0.36, "RPBE": -0.23, "range": "0.17 eV, 53% of their mean size (0.10 eV without RPBE)", "signs": "agree"}, "rates": {"about": "By transition-state theory, at kT/h over the highest in free energy of the top and the two sides, with no tunnelling, diffusion or count of equivalent paths. Where two fragments meet, a constant is per site, and is to be multiplied by both coverages. The adsorbate's atoms vibrate harmonically on a rigid slab, with imaginary modes and those under 50 cm⁻¹ raised to that, which understates the entropy of what is loosely bound.", "°C": [200, 300, 400], "forward": {"rev-vdW-DF2_zero_point_change_to_the_top_eV": -0.2, "rev-vdW-DF2_prefactor_over_the_top_at_300_°C_per_s": "3.8e+12", "log10_rate_constant_per_s": {"rev-vdW-DF2": [3.8, 5.4, 6.5], "r²SCAN+rVV10": [3.1, 4.8, 6.0], "optB88-vdW": [3.7, 5.3, 6.4], "RPBE": [2.8, 4.6, 5.8], "range": [1.0, 0.8, 0.7], "range_without_RPBE": [0.7, 0.6, 0.5]}}, "backward": {"rev-vdW-DF2_zero_point_change_to_the_top_eV": -0.06, "rev-vdW-DF2_prefactor_over_the_top_at_300_°C_per_s": "5.6e+12", "log10_rate_constant_per_s": {"rev-vdW-DF2": [-0.8, 1.6, 3.3], "r²SCAN+rVV10": [-2.6, 0.1, 2.0], "optB88-vdW": [-1.5, 1.0, 2.8], "RPBE": [-1.0, 1.4, 3.1], "range": [1.8, 1.5, 1.3], "range_without_RPBE": [1.8, 1.5, 1.3]}}}, "in_rev-vdW-DF2": {"apart": {"CH2NH2*": "C to 1 Si; N to 1 Si", "CH2NH*": "C to 1 Si; N to 1 Si", "H*": "H to 1 Si"}, "along_the_path": {"before": {"eV_against_the_top_on_the_structures_mesh": -1.06, "parting_N4–H5_Å": 1.03, "bonded": "C to 1 Si; N to 1 Si"}, "top": {"eV_against_the_top_on_the_structures_mesh": 0.0, "parting_N4–H5_Å": 1.47, "bonded": "C to 1 Si; N to 1 Si; H to 1 Si"}, "after": {"eV_against_the_top_on_the_structures_mesh": -1.23, "parting_N4–H5_Å": 2.97, "bonded": "C to 1 Si; N to 1 Si; H to 1 Si"}}, "at_the_top": {"bonds_to_the_slab_Å": {"C1–Si(s)": [1.96], "N4–Si(s)": [1.87], "H5–Si(s)": [1.74]}, "own_bonds_Å": {"C1–H2": 1.1, "C1–H3": 1.1, "C1–N4": 1.48, "N4–H6": 1.03}, "bader_charge_e": -1.14, "bader_charges_e": {"C1": -0.3, "H2": 0.03, "H3": 0.02, "N4": -1.25, "H5": -0.01, "H6": 0.37}, "work_function_eV": {"clean": 4.63, "with_it": 4.15}, "largest_move_of_a_slab_atom_Å": 0.45, "wavenumbers_cm-1": "1346i 139 210 307 439 553 635 694 930 1003 1104 1152 1173 1263 1396 2935 2994 3321", "structure_Å": "C1 0.00 0.00 1.72; H2 0.58 0.87 2.07; H3 -0.02 -0.76 2.52; N4 -1.37 0.42 1.35; H5 -1.88 1.79 1.30; H6 -2.08 0.02 1.99; Si(s) 0.84 -0.66 0.08; Si(s) -1.88 -0.02 -0.40; Si(s) -2.64 2.82 0.12"}}, "run_times": ["a search for a fragment's poses with the learned potential PET-MAD (90 atoms): 196 s on 16 vCPUs (Intel Xeon).", "a search for a step's saddles with the learned potential PET-MAD (90 atoms): 773 s on 16 vCPUs (Intel Xeon).", "rev-vdW-DF2 search for a saddle and its ends in our DFT code, with the learned potential PET-MAD choosing the steps, 2 runs (90 atoms): 358 to 637 s each on 16 vCPUs (AMD EPYC).", "rev-vdW-DF2 relaxation of a slab in our DFT code (84 atoms): 26 s on 16 vCPUs (AMD EPYC).", "rev-vdW-DF2 single point on a slab in our DFT code, with a search for lower electronic states, 3 runs (84 to 90 atoms): 16 to 299 s each on 16 vCPUs (AMD EPYC, Intel Xeon).", "r²SCAN+rVV10 single point on a slab in our DFT code, with a search for lower electronic states, 2 runs (84 to 90 atoms): 82 to 97 s each on 16 vCPUs (AMD EPYC).", "optB88-vdW single point on a slab in our DFT code, with a search for lower electronic states, 2 runs (84 to 90 atoms): 29 to 57 s each on 16 vCPUs (AMD EPYC, Intel Xeon).", "RPBE single point on a slab in our DFT code, with a search for lower electronic states, 2 runs (84 to 90 atoms): 19 to 32 s each on 16 vCPUs (AMD EPYC).", "searches for saddles and their ends with a learned potential, and not DFT (90 atoms): 9 s on one shared H100.", "rev-vdW-DF2 force constants of an adsorbate by finite differences in our DFT code (90 atoms): 426 s on 16 vCPUs (AMD EPYC)."]}